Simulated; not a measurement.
{"material": "Pm-3m ScRh₃(111) on P6₃/mmc Nb₄AlC₃(0001)", "family": "joints between two conductors", "design": {"substrate": "Nb4AlC3", "film": "ScRh3", "fit": 1}, "method": "One abrupt interface between two stoichiometric slabs in vacuum, at 0 K, with the film strained to the substrate. Indices are on the axes of each space group's standard setting. Each crystal was relaxed beforehand in r²SCAN+rVV10 in VASP. The learned potential PET-MAD ranked its faces and endings, and with D3 chose the arrangement, and but for magnetic metals and some other magnets set the film's thinning and inner displacements and each slab's far face, which DFT holds as they are. r²SCAN+rVV10 in our DFT code (PAW, 480 eV, dipole correction) relaxed up to 6 Å on each side of the interface, and the same atoms of each slab alone, for up to three pairs of endings. The values are those of the pair with the highest work of separation less the cost of its two cuts, which is the potential's less what the bare slabs gain in DFT.", "check_against_measurements": {"summary": "The works were compared with published values for 30 pairs. The 6 pairs of solid elements, whose values rest on estimated surface energies, were 0.27 J/m² off (root mean square), but the 24 of a metal on a carbide, nitride or boride, mostly measured as liquid drops and then raised by 28% (the median by which the solid metals' calculated surface energies exceed their liquids' measured surface tensions), were 1.3 J/m² too high on average, and their differences hardly beat predicting none (1.15 against 1.26 J/m²). The work functions of 41 faces, nearly all of elements, were 0.31 eV off, and 0.11 eV too low on average. Works between other compounds, and the distance, are unchecked. About a fifth of the library was added after this comparison: most of its magnets, ordered alloys and semimetals, every crystal of over 24 atoms, and those with Pr, Nd or a noble gas.", "properties": {"work of separation": {"bar": "missed, with an error in a change of 1.18 J/m², against a bar of 0.45 and 1.44 for predicting no change", "least_change_taken_as_resolved": "1.45 J/m²"}, "contact potential": {"bar": "missed, with an error in a change of 0.41 eV, against a bar of 0.30 and 0.82 for predicting no change", "least_change_taken_as_resolved": "0.45 eV"}}}, "warnings": ["Nothing tests how far the two crystals would react in time, or whether this interface could be grown. Other faces, endings or oxygen contents can give very different values."], "substrate": {"formula": "Nb4AlC3", "space_group": "P6_3/mmc", "lattice_lengths_A": [3.135, 3.135, 24.262], "face": "(0001)", "cells_in_the_ending": 1, "outer_planes_before_relaxing": "Nb, C at 1.2 Å, Nb at 2.5 Å", "on_the_relaxed_bare_face": "each element's outermost atom lies at a depth of 0.0 Å for Nb, 1.1 Å for C and 9.8 Å for Al", "bare_work_function_eV": 4.59}, "film": {"formula": "ScRh3", "space_group": "Pm-3m", "lattice_lengths_A": [3.891, 3.891, 3.891], "face": "(111)", "cells_in_the_ending": 1, "outer_planes_before_relaxing": "ScRh₃, ScRh₃ at 2.2 Å", "on_the_relaxed_bare_face": "each element's outermost atom lies at a depth of 0.0 Å for Sc and 0.1 Å for Rh", "note": "The lattice lengths are the unstrained crystal's, and the bare levels the strained film's.", "bare_work_function_eV": 4.35}, "fit": "1 cell of ScRh₃(111) on 3 of Nb₄AlC₃(0001), with [1-10] along [1-100], in 25.5 Å² and 48 atoms; the film is strained by −1.3% and −1.3% in the plane and +0.9% along its normal", "values": {"work_of_separation_J_per_m2": 4.78, "shortest_distance_across_A": 2.52, "contact_potential_eV": -0.24}, "standard_errors": {}, "definitions": {"work_of_separation_J_per_m2": "The energy to part the interface into two relaxed slabs, with the film still strained.", "shortest_distance_across_A": "The shortest distance between an atom of the substrate and one of the film.", "contact_potential_eV": "The film's work function less the substrate's, on the bare faces that join."}, "search": ["the learned potential PET-MAD, with D3's dispersion, relaxed 32 placings of 2 pairs of endings, and has a work of separation of 5.27 J/m² for this one", "Nb₄AlC₃ ends, before relaxing and in one cell of its face, in Nb, C at 1.2 Å, Nb at 2.5 Å", "ScRh₃ ends, before relaxing and in one cell of its face, in ScRh₃, ScRh₃ at 2.2 Å"], "other_endings": ["in the same DFT with Nb₄AlC₃ ending in Al, Nb at 2.3 Å, which ranks 0.40 J/m² behind: contact potential +0.06 eV and work of separation 4.36 J/m², with a bare work function of 4.29 eV for Nb₄AlC₃ and Rh–Al nearest across (its joined cell's furthest atom, of Al, moved 0.89 Å)"], "bonding": "shortest distance across 2.52 Å (Rh–Nb, the film's atom first); contacts within 1.17 times their covalent radii and 0.7 Å of both atoms' shortest: Rh–Nb 27.4 per nm² at 2.52–3.11 Å, Sc–Nb 3.9 per nm² at 2.84 Å", "structure": {"cell_A": [[0.0, 5.43, 0.0], [-4.703, -2.715, 0.0], [0.0, 0.0, 38.4]], "symbols": "Al Nb C Nb C Nb C Nb Al Nb C Nb C Nb C Nb Al Nb C Nb C Nb C Nb Sc Rh Rh Rh Sc Rh Rh Rh Sc Rh Rh Rh Sc Rh Rh Rh Sc Rh Rh Rh Sc Rh Rh Rh", "substrate_atoms": 24, "positions_from_the_learned_potential_A": [[-1.56, 0.9, 7.44], [-3.14, 0.0, 9.65], [-3.14, 1.81, 10.82], [-1.57, 0.91, 12.12], [-3.14, 0.0, 13.45], [-3.1, 1.82, 14.78], [-1.56, 0.91, 16.12], [-3.13, 0.03, 17.32], [-3.13, 3.62, 7.44], [-0.0, 0.0, 9.65], [-0.0, 1.81, 10.82], [-3.14, -1.81, 12.12], [-0.0, 5.43, 13.46], [-0.0, 1.82, 14.8], [-3.15, -1.81, 16.13], [-0.01, 5.35, 17.2], [-4.7, 0.9, 7.44], [-1.57, 2.72, 9.65], [-1.57, -0.91, 10.82], [-0.0, 3.62, 12.12], [-1.56, 2.72, 13.45], [-1.6, -0.91, 14.78], [-0.0, 3.62, 16.05], [-1.56, 2.75, 17.33], [-1.48, 3.22, 30.96], [-3.83, 1.86, 30.87], [-3.83, -0.85, 30.86], [-1.49, 0.5, 30.86], [-3.05, 0.51, 28.65], [-0.7, 1.87, 28.68], [-0.71, 4.57, 28.68], [-3.04, 3.22, 28.68], [-4.62, -2.21, 26.43], [-2.27, -0.85, 26.43], [-2.27, 1.86, 26.43], [-4.62, 0.5, 26.43], [-1.48, 3.22, 24.2], [-3.83, 1.86, 24.16], [-3.84, -0.86, 24.16], [-1.48, 0.51, 24.16], [-3.06, 0.48, 21.89], [-0.72, 1.89, 21.92], [-0.7, 4.56, 21.93], [-3.03, 3.22, 21.92], [-4.62, -2.15, 19.9], [-2.21, -0.94, 19.53], [-2.33, 1.8, 19.56], [-4.67, 0.49, 19.51]], "relaxed_positions_A": [[-1.56, 0.9, 7.44], [-3.14, 0.0, 9.65], [-3.14, 1.81, 10.82], [-1.57, 0.91, 12.12], [-3.14, 0.0, 13.44], [-3.12, 1.81, 14.79], [-1.57, 0.92, 16.09], [-3.13, 0.01, 17.32], [-3.13, 3.62, 7.44], [-0.0, 0.0, 9.65], [-0.0, 1.81, 10.82], [-3.14, -1.81, 12.12], [-0.0, 5.43, 13.45], [-0.0, 1.84, 14.8], [-3.14, -1.81, 16.1], [-0.02, 5.36, 17.2], [-4.7, 0.9, 7.44], [-1.57, 2.72, 9.65], [-1.57, -0.91, 10.82], [-0.0, 3.62, 12.12], [-1.57, 2.72, 13.44], [-1.59, -0.9, 14.78], [-0.0, 3.6, 16.05], [-1.56, 2.75, 17.32], [-1.46, 3.28, 30.98], [-3.81, 1.91, 30.89], [-3.81, -0.79, 30.89], [-1.47, 0.56, 30.89], [-3.03, 0.56, 28.67], [-0.68, 1.93, 28.71], [-0.68, 4.62, 28.71], [-3.02, 3.27, 28.71], [-4.6, -2.16, 26.45], [-2.24, -0.8, 26.45], [-2.24, 1.92, 26.45], [-4.6, 0.56, 26.45], [-1.46, 3.28, 24.21], [-3.8, 1.91, 24.18], [-3.81, -0.79, 24.17], [-1.47, 0.57, 24.18], [-3.03, 0.55, 21.88], [-0.69, 1.96, 21.95], [-0.68, 4.63, 21.97], [-3.0, 3.29, 21.95], [-4.59, -2.1, 19.95], [-2.19, -0.88, 19.54], [-2.3, 1.85, 19.56], [-4.64, 0.57, 19.51]], "largest_force_eV_per_A": 0.033}, "run_times": ["structure search with the learned potential PET-MAD and D3 (48 atoms): 101 s on 16 vCPUs (AMD EPYC).", "r²SCAN+rVV10 relaxation of a slab in our DFT code, 5 runs (24 to 48 atoms): 58 to 188 s each on 16 vCPUs (AMD EPYC, Intel Xeon).", "r²SCAN+rVV10 single point of a slab in our DFT code, 5 runs (24 to 48 atoms): 20 to 217 s each on 16 vCPUs (AMD EPYC, Intel Xeon)."]}